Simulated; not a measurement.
{"formula": "Ba14SrIr", "space_group": "Imm2", "property": "electric field gradients and quadrupole couplings", "method": {"name": "r²SCAN", "program": "our DFT code", "known_error": "In our tests on 74 crystals, none a known magnet or with a U, 83 quadrupole couplings lay typically 10% from the measured ones, but small ones can be far off, and in four salts with nearly degenerate d orbitals Fe's Mössbauer splittings were mostly 1.6 to 3 times too large."}, "notes": ["The gradients are for atoms at rest. Vzz is the tensor's principal value of largest size. A coupling is the size of eQVzz/h, for the isotope's tabulated quadrupole moment Q (Stone, IAEA, INDC(NDS)-0833, 2021). A site's number counts its element's sites in the structure's order. The gradients are calculated with harder PAW data than usual, which can change the gradients at elements other than Ir by about a tenth.", "Spin–orbit coupling is left out, which can move the gradients at and beside Ir. In our tests it moved some heavy elements' by next to nothing, and Bi's in Bi₂Se₃ by over half.", "The gradient at Ir is less sure than the known error says. In our repeats of gradients over 0.3 × 10²¹ V/m² that passed our other checks, our DFT code's and VASP's sizes differed by over a quarter at 17 of 48 sites of Ni and 12 of 44 of Ir, against 4% of all others.", "The gradients are those of the magnetic state, whose order, uneven filling of the orbitals or slight distortion can give a site a gradient or an asymmetry that the structure's symmetry forbids. Where it makes a site's atoms differ, the largest is given. An NQR line leaves out the hyperfine field of that order, which would split it."], "caution": "Some of these results are doubtful; see the notes after them.", "values": {"sites": {"Ba1": {"Vzz_1e21_V_per_m2": null}, "Ba2": {"Vzz_1e21_V_per_m2": null}, "Ba3": {"Vzz_1e21_V_per_m2": null}, "Ba4": {"Vzz_1e21_V_per_m2": null}, "Ba5": {"Vzz_1e21_V_per_m2": null}, "Ba6": {"Vzz_1e21_V_per_m2": null}, "Ba7": {"Vzz_1e21_V_per_m2": 2.57, "asymmetry": 0.94, "isotope": "137Ba", "quadrupole_coupling_size_MHz": 14.6, "highest_NQR_line_MHz": 8.34}, "Ba8": {"Vzz_1e21_V_per_m2": -3.11, "asymmetry": 0.17, "isotope": "137Ba", "quadrupole_coupling_size_MHz": 17.7, "highest_NQR_line_MHz": 8.91}, "Ba9": {"Vzz_1e21_V_per_m2": -2.2, "asymmetry": 0.63, "isotope": "137Ba", "quadrupole_coupling_size_MHz": 12.5, "highest_NQR_line_MHz": 6.68}, "Ba10": {"Vzz_1e21_V_per_m2": -2.47, "asymmetry": 0.0, "isotope": "137Ba", "quadrupole_coupling_size_MHz": 14.1, "highest_NQR_line_MHz": 7.04}, "Ba11": {"Vzz_1e21_V_per_m2": 6.35, "asymmetry": 0.69, "isotope": "137Ba", "quadrupole_coupling_size_MHz": 36.2, "highest_NQR_line_MHz": 19.5}, "Ba12": {"Vzz_1e21_V_per_m2": -5.14, "asymmetry": 0.75, "isotope": "137Ba", "quadrupole_coupling_size_MHz": 29.3, "highest_NQR_line_MHz": 16.0}, "Ba13": {"Vzz_1e21_V_per_m2": 6.2, "asymmetry": 0.32, "isotope": "137Ba", "quadrupole_coupling_size_MHz": 35.4, "highest_NQR_line_MHz": 18.0}, "Sr": {"Vzz_1e21_V_per_m2": 2.22, "asymmetry": 0.76, "isotope": "87Sr", "quadrupole_coupling_size_MHz": 16.3, "highest_NQR_line_MHz": 2.59}}}, "structure": {"cell": {"a": 11.232, "b": 23.684, "c": 14.553}, "sites": [["Ba", "2a", 0, 0, 0], ["Ba", "2a", 0, 0, 0.4704], ["Ba", "2b", 0, 0.5, 0.0014], ["Ba", "2b", 0, 0.5, 0.48], ["Ba", "4c", 0.207, 0, 0.7348], ["Ba", "4c", 0.2899, 0, 0.2368], ["Ba", "4d", 0, 0.1156, 0.2361], ["Ba", "4d", 0, 0.148, 0.8012], ["Ba", "4d", 0, 0.3521, 0.7926], ["Ba", "4d", 0, 0.39, 0.2466], ["Ba", "8e", 0.1732, 0.1596, 0.5393], ["Ba", "8e", 0.1763, 0.3375, 0.5372], ["Ba", "8e", 0.233, 0.2512, 0.2735], ["Sr", "4d", 0, 0.2538, 0.0347], ["Ir", "4d", 0, 0.2488, 0.6664]], "relaxed_in": "r²SCAN", "starting_structure": "a calculated one from the Alexandria database"}, "ground_state": {"method": "r²SCAN", "program": "our DFT code", "energy_above_hull_meV_per_atom": 88, "magnetic_order": "ferrimagnetic"}, "notes_on_the_results": {"notes": ["In 10²¹ V/m², Vzz comes out as −2.44 (asymmetry 0.66) at Ba1, +2.72 (asymmetry 0.95) at Ba2, −1.88 (asymmetry 0.96) at Ba3, +0.49 (asymmetry 0.29) at Ba4, +1.31 (asymmetry 0.37) at Ba5 and −0.81 (asymmetry 0.51) at Ba6. That isn't given as a value, since it changes much with the k-points.", "By Löwdin's projections, Ir's d orbitals hold 8.32 electrons, and dxy + dx²−y² − (dxz + dyz)/2 − dz² is 0.00, with z along the axis of Vzz. These counts move charge from anions to cations, so they compare only between sites with like neighbours, and to about 0.03 electron. A positive imbalance makes Vzz more positive, but uneven p orbitals, which aren't counted, often outweigh it.", "At Ba7, Ba8, Ba9, Ba10, Ba11, Ba12, Ba13 and Sr, a coarser mesh of k-points may change the gradient by up to a quarter, or by 0.04 × 10²¹ V/m² where it is small.", "Where the asymmetry is near 1, Vzz's sign and axis say little.", "The remaining notes are on the crystal's structure and ground state.", "The crystal's relaxation began in space group Amm2 with 16 atoms in the primitive cell, and didn't keep that symmetry.", "Only some starts reach its moments, and DFT often gives such a metal moments that the real one lacks, so this one's may not be real.", "Against the structure on which the magnetic orders were first compared, the lowest one's relaxation shifts atoms by up to 0.10 Å."]}, "run_times": {"this_property": ["Our DFT code, r²SCAN single point with electric field gradients, with its SCF unconverged, 4 runs (32 atoms, spin-polarised, 800 eV cutoff): from 54 min (32 k-points) to 2.9 h (72 k-points) on 32 vCPUs (Intel Xeon), summing to 7.0 h.", "Our DFT code, r²SCAN single point with electric field gradients, 2 runs (32 atoms, spin-polarised, 800 eV cutoff): 89 min (32 k-points) and 1.9 h (72 k-points) on 32 vCPUs (Intel Xeon).", "Our DFT code, r²SCAN single point, with its SCF unconverged (32 atoms, 72 k-points, spin-polarised): 35 min on 16 vCPUs (Intel Xeon).", "Our DFT code, r²SCAN single point (32 atoms, 72 k-points, spin-polarised): 36 min on 32 vCPUs (Intel Xeon).", "Together these used 360 vCPU-hours."]}}